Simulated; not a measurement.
{"formula": "Cs2PdIrO4", "space_group": "Amm2", "property": "refractive index and optical absorption", "method": {"name": "r²SCAN by independent particles, moved to HSE06's gap, without excitons, local fields, phonons or spin–orbit coupling", "program": "dft", "known_error": "We have no test on magnets, and in our tests on 54 other crystals with direct gaps over 1.2 eV, it missed the refractive index measured below the gap by 3% on average."}, "notes": ["In a magnet one shift for all transitions is crude, and those within an ion's own shell, which colour many such crystals, are missing. If p, d or f levels of Ir form a band edge, spin–orbit coupling mixes them, which can brighten a weak or forbidden transition, though not one that parity forbids.", "Spin–orbit coupling, which is left out, may change the gap and this spectrum.", "The onsets share the error of HSE06's gap. In our one test on a magnet of a 4d or 5d metal HSE06's gap was about 2 eV wider than the measured one, and in 44 magnetic insulators of 3d metals it missed by 0.7 eV on average.", "The remaining notes are on the crystal's structure and ground state.", "With spin–orbit coupling a gap in r²SCAN is usually too narrow, so it needn't be nearer the real one than the gap without.", "The magnetic orders were compared without spin–orbit coupling, which is strong on Ir, and can change which is lowest.", "r²SCAN can choose the wrong magnetic order, or give one to a crystal that really has none."], "caution": "The crystal's structure or ground state is in some doubt; see the notes after the results.", "values": {"refractive_index_at_long_wavelengths": 1.98, "electronic_permittivity": 3.91, "refractive_index_at_589_nm": 2.18, "refractive_index_at_589_nm_by_polarisation": {"along a": 2.71, "along b": 1.72, "along c": 1.99}, "birefringence_at_long_wavelengths": 0.614, "birefringence_at_589_nm": 0.993, "abbe_number": null, "onset_of_direct_absorption_at_1_per_μm_eV": 2.6, "onset_above_band_gap_eV": 0.04, "onset_of_direct_absorption_at_10_per_μm_eV": 2.63, "direct_absorption_at_589_nm_per_μm": 0, "efficiency_of_an_ideal_solar_cell_0.5_μm_thick_by_direct_absorption_percent": 9.7}, "structure": {"cell": {"a": 5.887, "b": 5.368, "c": 12.422}, "sites": [["Cs", "2a", 0, 0, 0], ["Cs", "2b", 0.5, 0, 0.3705], ["Pd", "2a", 0, 0, 0.6865], ["Ir", "2b", 0.5, 0, 0.6815], ["O", "4c", 0.2572, 0, 0.5794], ["O", "4c", 0.2657, 0, 0.7887]], "relaxed_in": "r²SCAN", "starting_structure": "a calculated one from the Open Quantum Materials Database"}, "ground_state": {"method": "r²SCAN", "program": "dft", "energy_above_hull_meV_per_atom": 26, "magnetic_order": "antiferromagnetic"}, "notes_on_the_results": {"notes": ["Every transition is moved up by 1.24 eV, which makes the least direct gap 2.60 eV, as in HSE06. The band gap in HSE06 is 2.57 eV, and without phonons nothing is absorbed between the two.", "The transition across r²SCAN's least direct gap is forbidden or nearly so: its Kane energy 2|p|²/m is under 0.01 eV. No transition at that point up to 3.0 eV higher has a mean Kane energy of 1 eV. But absorption is strong just above that gap, so the transition across the least direct gap doesn't describe the edge.", "The polarisations' onsets lie close together: their spread, from where one reaches 1 per μm to where all do, is 0.08 eV.", "Up to 10 eV, the mean ε₂, smoothed by 0.1 eV, has 7 peaks, of which the lowest in energy and the most prominent are 4.3 at 2.7 eV, 2.9 at 3.3 eV, 2.3 at 3.9 eV and 3.8 at 5.7 eV.", "The mean index rises by 0.5370 from 656 to 486 nm, for an Abbe number of 2.2, which doesn't count, since the crystal absorbs at or near those wavelengths.", "Sunlight (AM1.5G) offers 5.4 mA/cm² above the band gap of 2.57 eV, of which a film 500 nm thick on a mirror, with no reflection at its front, absorbs 4.7. With only the radiative loss of a perfect absorber with that gap, a film's efficiency would be 9.7%.", "The remaining notes are on the crystal's structure and ground state.", "Without a U, the gap in r²SCAN of a compound with moments on an open d shell can be several times too narrow."]}, "run_times": {"this_property": ["HSE06 single point with band energies (16 atoms, 24 k-points, bands at 4 k-points, spin-polarised): 91 s on 16 vCPUs (Intel Xeon).", "r²SCAN single point with independent-particle optics (16 atoms, 108 k-points, 169 bands, k·p interpolation between the k-points, spin-polarised): 2.1 min on 16 vCPUs (Intel Xeon).", "r²SCAN single point with independent-particle optics (16 atoms, 108 k-points, 1 k-point for the optics, 44 empty bands, spin-polarised): 42 s on 16 vCPUs (Intel Xeon).", "Together these used 69 vCPU-minutes."]}}